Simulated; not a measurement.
{"formula": "MnB4", "space_group": "P2_1/c", "property": "the elastic constants, and the bulk, shear and Young's moduli", "method": {"name": "small strains, starting from the crystal as relaxed in revPBE+D3", "program": "our DFT code", "run_in": "revPBE+D3", "as_run": ["Our DFT code strained the relaxed crystal, in revPBE+D3."], "in_general": "The cell is strained slightly along each independent direction, its atoms are relaxed, and the elastic constants are read from the stresses, in the ground state's own method and magnetic order. The moduli are Hill's means for a dense polycrystal at 0 K. They say how a perfect crystal gives at first, and nothing of when it yields or breaks. Our DFT code, VASP or ABINIT gives the forces and stresses, and our own scripts fit the constants to them. Outside our DFT code they also relax the atoms, and they correct VASP's stress for its cutoff."}, "notes": ["Our DFT code strained the relaxed crystal, in revPBE+D3."], "structure": {"cell": {"a": 5.363, "b": 5.318, "c": 5.398, "beta": 114.77}, "sites": [["Mn", "4e", 0.2298, 0.0007, 0.2231], ["B", "4e", 0.1352, 0.6873, 0.3616], ["B", "4e", 0.172, 0.1284, 0.8225], ["B", "4e", 0.3363, 0.6286, 0.1579], ["B", "4e", 0.372, 0.1821, 0.623]], "relaxed_in": "revPBE+D3", "starting_structure": "a calculated one from the Materials Project"}, "values": {"bulk_modulus_in_GPa": 293, "shear_modulus_in_GPa": 257, "Young's_modulus_in_GPa": 597}, "notes_on_the_results": {"notes": ["Elastic constants in GPa (atoms relaxed under strains of about 2%, x along a and y in the plane of a and b): C₁₁ = 562, C₁₂ = 92.2, C₁₃ = 110, C₂₂ = 934, C₂₃ = 111, C₃₃ = 571, C₄₄ = 257, C₅₅ = 214, C₆₆ = 256, C₁₅ = 18.2, C₂₅ = 2.7, C₃₅ = −17.7, C₄₆ = −10.5.", "A polycrystal, by Hill's mean: bulk modulus 293 GPa, shear modulus 257 GPa, Young's modulus 597 GPa, Poisson's ratio 0.16."]}, "run_times": {"this_calculation": ["Our DFT code, revPBE+D3 relaxation in a fixed cell for the elastic constants, 8 runs (20 atoms, 13×13×13 k-mesh): from 65 s (6 steps) to 3.7 min (5 steps) on 16 vCPUs, summing to 18 min."]}}